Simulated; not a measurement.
{"formula": "Lu6Mn23", "space_group": "Fm-3m", "property": "magnetocrystalline anisotropy and orbital moments", "method": {"name": "r²SCAN with spin–orbit coupling, by second variation with a local stand-in for r²SCAN's exchange–correlation kernel in the spins' response", "program": "dft", "known_error": "We haven't tested its orbital moments against measurements."}, "notes": ["Orbital moments are means over a site's atoms, within atomic spheres, in second variation, and positive where parallel to the atom's spin.", "The finest k-mesh has 125 points, with 262 empty bands and a smearing of 0.1 eV.", "The remaining notes are on the crystal's structure and ground state.", "r²SCAN can give a metal moments that are too large, or that the real one lacks, and can choose the wrong order.", "r²SCAN's large moments on Mn made several metals' volumes over 5% too large in our tests."], "values": {"anisotropy_constant_MJ_per_m3": null, "spin_magnetisation_T": 0.82, "orbital_moments_μB": {"spins along a": {"Lu": -0.006, "Mn1": 0.007, "Mn2": -0.008, "Mn3": -0.007, "Mn4": -0.006}}}, "measured": ["Measured: saturation moment per atom 0.317 μB (spontaneous magnetization).", "Measured: saturation moment per atom 0.317 μB."], "structure": {"cell": {"a": 12.538}, "sites": [["Lu", "24e", 0.2975, 0, 0], ["Mn", "4a", 0, 0, 0], ["Mn", "24d", 0, 0.25, 0.25], ["Mn", "32f", 0.1192, 0.1192, 0.1192], ["Mn", "32f", 0.3232, 0.3232, 0.3232]], "relaxed_in": "r²SCAN", "starting_structure": "a calculated one from the Materials Project"}, "ground_state": {"method": "r²SCAN", "program": "dft", "energy_above_hull_meV_per_atom": 0, "magnetic_order": "ferrimagnetic"}, "notes_on_the_results": {"notes": ["In the calculated order, spins are opposed in all of the Mn2–Mn4 pairs at 2.57 Å and in all of the Mn1–Mn3 pairs at 2.59 Å. An element's sites are numbered as they come in the structure. The real crystal's pattern can be another.", "Spin–orbit coupling is added to the collinear state by second variation. In r²SCAN the spin moments within atomic spheres are Lu 0.12, Mn1 −3.26, Mn2 −3.52, Mn3 3.75, Mn4 3.25 μB.", "The crystal and its order are cubic, so to second order in the coupling no direction is favoured. The fourth-order constant that is left isn't calculated. In a metal it is usually some hundredths of a MJ/m³, but can be much more where an atom has a large orbital moment."]}, "run_times": {"this_property": ["r²SCAN single point with force-theorem magnetic anisotropy (29 atoms, 5×5×5 k-mesh, spin-polarised): 3.6 min on 16 vCPUs (Intel Xeon)."]}}